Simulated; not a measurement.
{"material": "amorphous SiO₂/largely crystalline HfO₂ with an oxide layer of 75% Lu and 25% Sr", "family": "dipole layers between amorphous silica and largely crystalline hafnia", "design": {"dopant": "Lu", "codopant": "Sr", "share": 25}, "added_cations_1e14_per_cm2": {"Lu": 5.44, "Sr": 1.81}, "method": "Learned potentials made this structure. NEP89 quenched the two films, and PET-MAD relaxed them, and then, with every mass set to 25 u, melted the middle of the stack at 5000 K, held it at 3200 K for 4.5 ps, cooled it to 1400 K in 9 ps and then to 100 K, and relaxed it. r²SCAN at 500 eV (PAW, Γ point, dipole correction) then relaxed it for up to 12 steps, towards 0.12 eV/Å. Atoms tagged 0 stayed where the potentials put them, and those tagged 2 moved as one body. The undoped stacks' and crystalline oxides' values were calculated beforehand in the DFT code, with the same PAW files. A threshold shift is the vacuum step of a blank, which is the same stack with a layer of HfO₂, less this stack's.", "check_against_measurements": "This method missed its check: for six elements, differences between mean shifts were 0.32 V off, where 0.25 was allowed and predicting no change gives 0.44. That supports a large change's direction, and not its size. The other quantities are unchecked. No measured shift was compared for Lu. Measured with Sr alone, in other stacks: the most negative of five caps of unknown dose (Kirsch et al., Applied Physics Letters, 2008), whose shifts were 0.25 to 0.6 V in size (Sivasubramani et al., VLSI Symposium 2007).", "limits": "There is no silicon channel, gate metal or fixed charge, and the layer was put at the interface by hand. The potentials have no explicit long-range electrostatics. PET-MAD's energies favour large dipoles more than r²SCAN's do, so it probably exaggerates differences between layers. The slab's free faces can set its gap. The melt's height is fixed by an assumed volume for each oxide, which the added thickness mostly repeats.", "note": "This is one small glass. Its step scatters from glass to glass by 0.6 to 1.2 V, depending on the layer, so only the mean of many is a prediction. A state's shares are as the DFT code divides it among the atoms, and another division would give other shares.", "zero_of_the_shifts": "The blank only adds HfO₂ to HfO₂, which should shift nothing, yet its vacuum step lies 0.26 ± 0.05 V from that of the stack with no layer, for an unknown cause. So the zero of these shifts is unsure by about that much, and those from the blank were mostly more negative than the measured ones.", "threshold_shift_of_all_cells_V": {"mean": -0.418, "standard_error": 0.079, "cells": 126, "mean_from_the_stack_with_no_layer": -0.154}, "left_out_of_the_mean_because": "the gap was under 0.2 eV", "r2SCAN": {"vacuum_step_hafnia_less_silica_eV": -2.811, "slab_gap_eV": 0.049, "highest_filled_state_shares": {"O": 0.95, "Si": 0.05, "Hf": 0.0, "Sr": 0.0, "Lu": 0.0}, "lowest_empty_state_shares": {"O": 0.43, "Si": 0.0, "Hf": 0.56, "Sr": 0.0, "Lu": 0.0}, "threshold_shift_V": 1.46, "largest_force_left_eV_per_angstrom": 0.05, "dopants": {"Lu": {"effective_coordination_number": 5.41, "oxygen_bond_angstrom": 2.21, "share_of_its_oxygens_on_Si": 0.36, "share_of_its_oxygens_on_Hf": 0.64}, "Sr": {"effective_coordination_number": 5.18, "oxygen_bond_angstrom": 2.564, "share_of_its_oxygens_on_Si": 0.75, "share_of_its_oxygens_on_Hf": 0.17}}, "Si_O_Si_bridges": 42, "oxygens_on_one_Si": 12, "O_O_bonds": 0}, "structure_from_the_learned_potentials": {"cell_angstrom": [10.5, 10.5, 29.0], "elements": "O O O O Si O O Si O Si O Si O O O O O Si Si O O Si Si Si O Si O O O Si O O O Si Si O O O Si O Si O O Si O Si O O Si O O O O O Si O O O O O O Si O Si Si O O O Si O O Si O O Hf O O O O O Hf O Hf Hf O O O Hf Hf O Hf Hf O O Hf Hf O O O O O O O O O Hf O O Hf Hf O O O O O O O Hf O O O Hf Hf Hf O Hf Hf O O O Hf O O O Hf O O O Hf O Hf O Hf O O O Sr Lu O O Lu O O Lu Sr O Lu O O O O Lu Lu", "tags": "1110101011001110101010100111111101010000011100000000000110011100111100011122121222121121222221111111221212212122121121211121112222122112211121221111111111111111111", "positions_angstrom": [[6.681, 5.589, 14.807], [7.655, 7.863, 9.95], [0.405, 9.81, 14.381], [5.884, 2.443, 5.539], [0.619, 8.376, 13.644], [0.564, 1.267, 5.454], [5.333, 1.05, 12.662], [8.22, 1.629, 8.339], [9.087, 5.946, 9.026], [3.62, 3.68, 10.421], [4.979, 0.571, 7.304], [3.121, 4.092, 7.722], [6.261, 9.108, 11.766], [1.289, 8.661, 12.137], [1.237, 5.506, 13.202], [8.508, 2.124, 5.299], [1.364, 5.204, 15.799], [9.2, 8.319, 5.916], [2.743, 8.428, 11.421], [8.0, 7.351, 5.31], [5.484, 0.542, 10.09], [5.835, 0.018, 8.557], [6.46, 7.622, 11.069], [1.862, 1.843, 8.816], [3.276, 1.653, 5.67], [4.352, 7.873, 9.044], [8.512, 2.035, 9.878], [3.431, 4.753, 9.179], [10.298, 3.855, 9.892], [1.972, 5.69, 11.767], [9.996, 2.213, 12.078], [3.089, 6.878, 11.9], [7.012, 6.582, 7.587], [10.065, 5.431, 10.223], [3.934, 6.487, 6.209], [3.01, 8.392, 9.806], [9.583, 1.3, 7.536], [5.411, 6.386, 5.514], [4.66, 1.943, 6.489], [0.157, 7.94, 5.267], [6.974, 6.236, 5.986], [9.652, 7.639, 13.645], [3.094, 2.22, 9.868], [10.05, 2.376, 10.517], [1.915, 0.639, 7.725], [9.534, 1.0, 5.932], [1.792, 3.168, 7.854], [2.84, 7.321, 5.35], [8.152, 7.243, 8.547], [7.395, 0.229, 8.151], [2.162, 9.77, 5.464], [4.149, 7.168, 7.65], [7.429, 4.682, 5.668], [3.195, 5.057, 6.434], [1.643, 8.293, 5.847], [6.958, 8.669, 19.924], [5.214, 7.039, 10.181], [9.048, 9.944, 5.665], [7.467, 2.858, 7.581], [1.001, 6.101, 10.528], [9.158, 5.476, 11.511], [5.185, 10.366, 11.575], [4.41, 3.12, 7.578], [1.981, 0.748, 6.079], [5.843, 1.379, 14.207], [0.639, 1.452, 9.794], [5.465, 8.98, 8.644], [7.375, 2.069, 16.619], [7.337, 3.072, 5.973], [9.196, 7.953, 7.519], [1.437, 8.235, 7.444], [2.068, 5.951, 14.585], [0.472, 1.972, 20.181], [0.576, 8.837, 20.063], [2.165, 0.591, 23.305], [0.412, 6.99, 23.729], [1.944, 3.439, 18.106], [2.168, 9.838, 21.721], [6.034, 1.723, 19.143], [5.666, 9.845, 21.717], [9.164, 0.593, 23.303], [5.665, 7.318, 21.918], [10.228, 0.136, 20.014], [5.665, 0.595, 23.302], [4.199, 5.715, 19.525], [7.525, 3.806, 12.78], [5.665, 2.068, 21.912], [7.868, 2.034, 18.478], [7.416, 8.432, 22.201], [7.416, 4.55, 23.674], [5.665, 5.845, 23.306], [0.416, 3.178, 22.203], [3.916, 4.549, 23.678], [0.04, 1.749, 15.929], [5.434, 10.381, 19.605], [0.468, 10.358, 16.293], [1.746, 7.569, 14.544], [6.754, 7.33, 17.448], [9.044, 4.133, 15.06], [9.204, 6.984, 18.773], [0.415, 4.548, 23.674], [9.166, 7.313, 21.908], [5.791, 2.99, 14.586], [7.418, 6.992, 23.728], [8.6, 0.207, 18.933], [7.416, 3.182, 22.2], [2.165, 7.311, 21.915], [6.718, 6.497, 12.202], [3.914, 8.43, 22.205], [8.86, 5.18, 19.571], [7.415, 9.8, 23.676], [0.414, 9.797, 23.672], [7.68, 3.356, 20.061], [2.165, 2.061, 21.913], [0.292, 4.738, 19.771], [1.0, 0.235, 18.394], [3.913, 6.991, 23.733], [5.506, 7.204, 19.172], [9.166, 2.064, 21.914], [9.278, 9.318, 16.667], [3.649, 3.159, 20.079], [2.358, 8.724, 18.75], [3.914, 3.181, 22.203], [8.162, 8.476, 18.177], [2.38, 9.49, 16.747], [2.211, 5.079, 19.496], [2.165, 5.841, 23.307], [5.664, 4.596, 21.719], [3.914, 1.741, 23.729], [3.916, 9.799, 23.678], [4.479, 9.544, 16.392], [7.414, 1.742, 23.727], [9.163, 9.841, 21.718], [8.739, 3.975, 17.814], [2.278, 1.879, 19.284], [9.166, 4.59, 21.717], [0.415, 1.739, 23.732], [3.694, 5.643, 14.516], [7.148, 3.963, 16.064], [4.086, 8.566, 20.038], [9.165, 5.844, 23.3], [6.896, 5.834, 19.713], [0.416, 8.427, 22.2], [2.167, 4.59, 21.722], [7.403, 0.873, 14.13], [5.782, 4.627, 17.317], [7.248, 4.254, 10.328], [8.855, 2.384, 13.76], [2.609, 4.221, 11.572], [4.137, 7.766, 17.594], [8.575, 5.706, 13.444], [1.867, 6.849, 18.733], [4.897, 0.607, 15.247], [5.596, 4.074, 19.471], [7.739, 9.03, 14.561], [5.381, 8.36, 15.166], [0.18, 3.763, 16.645], [3.557, 0.322, 19.017], [5.061, 3.788, 11.125], [5.93, 9.84, 17.781], [3.748, 9.641, 11.862], [5.083, 6.449, 16.047], [5.5, 4.637, 13.162]]}, "structure_after_r2SCAN": {"cell_angstrom": [10.5, 10.5, 29.0], "elements": "O O O O Si O O Si O Si O Si O O O O O Si Si O O Si Si Si O Si O O O Si O O O Si Si O O O Si O Si O O Si O Si O O Si O O O O O Si O O O O O O Si O Si Si O O O Si O O Si O O Hf O O O O O Hf O Hf Hf O O O Hf Hf O Hf Hf O O Hf Hf O O O O O O O O O Hf O O Hf Hf O O O O O O O Hf O O O Hf Hf Hf O Hf Hf O O O Hf O O O Hf O O O Hf O Hf O Hf O O O Sr Lu O O Lu O O Lu Sr O Lu O O O O Lu Lu", "tags": "1110101011001110101010100111111101010000011100000000000110011100111100011122121222121121222221111111221212212122121121211121112222122112211121221111111111111111111", "positions_angstrom": [[6.39, 5.895, 14.644], [7.589, 7.909, 9.908], [0.117, 10.067, 14.165], [5.884, 2.443, 5.539], [0.365, 8.626, 13.447], [0.564, 1.267, 5.454], [5.143, 1.216, 12.546], [8.22, 1.629, 8.339], [9.072, 5.954, 9.032], [3.634, 3.742, 10.395], [4.979, 0.571, 7.304], [3.121, 4.092, 7.722], [6.138, 9.243, 11.701], [1.115, 8.856, 11.978], [1.099, 5.626, 13.098], [8.508, 2.124, 5.299], [0.94, 5.533, 15.699], [9.2, 8.319, 5.916], [2.6, 8.591, 11.342], [8.0, 7.351, 5.31], [5.439, 0.649, 10.028], [5.835, 0.018, 8.557], [6.348, 7.757, 10.97], [1.862, 1.843, 8.816], [3.276, 1.653, 5.67], [4.229, 7.929, 9.011], [8.505, 2.031, 9.876], [3.382, 4.789, 9.166], [10.28, 3.859, 9.867], [1.974, 5.81, 11.747], [9.907, 2.296, 12.074], [2.973, 7.086, 11.923], [7.012, 6.582, 7.587], [10.088, 5.439, 10.19], [3.934, 6.487, 6.209], [2.901, 8.486, 9.75], [9.583, 1.3, 7.536], [5.411, 6.386, 5.514], [4.66, 1.943, 6.489], [0.157, 7.94, 5.267], [6.974, 6.236, 5.986], [9.405, 7.891, 13.408], [3.04, 2.285, 9.928], [10.035, 2.386, 10.508], [1.915, 0.639, 7.725], [9.534, 1.0, 5.932], [1.792, 3.168, 7.854], [2.84, 7.321, 5.35], [8.152, 7.243, 8.547], [7.395, 0.229, 8.151], [2.162, 9.77, 5.464], [4.149, 7.168, 7.65], [7.429, 4.682, 5.668], [3.195, 5.057, 6.434], [1.643, 8.293, 5.847], [6.513, 9.119, 19.737], [5.074, 7.112, 10.19], [9.048, 9.944, 5.665], [7.467, 2.858, 7.581], [1.05, 6.071, 10.444], [9.191, 5.509, 11.485], [5.048, 10.507, 11.487], [4.41, 3.12, 7.578], [1.981, 0.748, 6.079], [5.592, 1.646, 14.074], [0.641, 1.462, 9.816], [5.406, 9.007, 8.696], [7.031, 2.385, 16.464], [7.337, 3.072, 5.973], [9.196, 7.953, 7.519], [1.437, 8.235, 7.444], [1.758, 6.204, 14.509], [-0.012, 2.364, 19.986], [0.163, 9.269, 19.836], [1.688, 1.105, 23.094], [-0.064, 7.503, 23.518], [1.493, 3.813, 17.934], [1.692, 10.351, 21.51], [5.582, 2.149, 18.933], [5.189, 10.359, 21.506], [8.687, 1.106, 23.092], [5.189, 7.832, 21.707], [9.788, 0.533, 19.746], [5.188, 1.108, 23.09], [3.749, 6.14, 19.282], [7.348, 4.016, 12.671], [5.188, 2.582, 21.7], [7.439, 2.44, 18.322], [6.94, 8.945, 21.99], [6.939, 5.063, 23.463], [5.188, 6.358, 23.095], [-0.06, 3.691, 21.992], [3.44, 5.062, 23.466], [-0.375, 2.061, 15.584], [4.973, 10.815, 19.379], [0.06, 10.683, 16.048], [1.431, 7.812, 14.4], [6.336, 7.722, 17.278], [8.735, 4.416, 14.939], [8.769, 7.403, 18.572], [-0.061, 5.061, 23.463], [8.689, 7.827, 21.697], [5.512, 3.269, 14.386], [6.942, 7.505, 23.517], [8.125, 0.595, 18.715], [6.939, 3.695, 21.989], [1.689, 7.824, 21.704], [6.642, 6.68, 12.134], [3.437, 8.943, 21.994], [8.422, 5.602, 19.355], [6.939, 10.313, 23.465], [-0.063, 10.311, 23.46], [7.205, 3.816, 19.867], [1.689, 2.574, 21.702], [-0.147, 5.135, 19.632], [0.525, 0.712, 18.119], [3.436, 7.504, 23.522], [5.073, 7.638, 19.003], [8.69, 2.577, 21.702], [8.879, 9.648, 16.443], [3.184, 3.616, 19.88], [1.951, 9.074, 18.504], [3.438, 3.694, 21.992], [7.726, 8.893, 17.963], [1.967, 9.858, 16.536], [1.765, 5.476, 19.274], [1.688, 6.354, 23.095], [5.188, 5.11, 21.508], [3.438, 2.254, 23.518], [3.44, 10.312, 23.467], [4.075, 9.869, 16.144], [6.938, 2.256, 23.515], [8.686, 10.355, 21.507], [8.378, 4.335, 17.648], [1.816, 2.28, 19.13], [8.69, 5.104, 21.506], [-0.062, 2.252, 23.521], [3.362, 5.904, 14.537], [6.806, 4.264, 15.845], [3.618, 8.996, 19.836], [8.688, 6.357, 23.089], [6.458, 6.274, 19.522], [-0.06, 8.94, 21.989], [1.691, 5.103, 21.511], [7.145, 1.118, 14.065], [5.465, 4.932, 17.129], [7.292, 4.281, 10.18], [8.68, 2.569, 13.697], [2.844, 4.433, 11.674], [3.72, 8.137, 17.392], [8.406, 5.914, 13.307], [1.402, 7.23, 18.495], [4.56, 0.968, 15.098], [5.146, 4.493, 19.251], [7.382, 9.214, 14.214], [5.017, 8.684, 14.954], [-0.214, 4.039, 16.467], [3.095, 0.757, 18.833], [5.13, 3.812, 10.956], [5.46, 10.194, 17.594], [3.611, 9.798, 11.778], [4.793, 6.77, 15.879], [5.327, 4.866, 12.902]]}, "run_times": ["melt and quench of 2 cells with the learned potential PET-MAD, 64 runs (163 atoms): 2,035 to 5,457 s each on 4 vCPUs (AMD EPYC, Intel Xeon).", "r²SCAN relaxation, 127 runs (163 atoms): 138 to 1,285 s each on 16 vCPUs (AMD EPYC, Intel Xeon).", "HSE06 single point, 4 runs (163 atoms): 678 to 1,212 s each on 16 vCPUs (Intel Xeon)."]}